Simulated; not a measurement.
{"formula": "Tl2TiBr5Cl", "space_group": "I4mm", "property": "refractive index and optical absorption", "method": {"name": "r²SCAN+rVV10 by independent particles, moved to HSE06's gap, without excitons, local fields, phonons or spin–orbit coupling", "program": "dft", "known_error": "In our tests on 54 crystals with direct gaps over 1.2 eV, it missed the refractive index measured below the gap by 3% on average, while Abbe numbers were about a quarter too high, and absorption near the edge was often only half the measured."}, "notes": ["If p, d or f levels of Tl form a band edge, spin–orbit coupling mixes them, which can brighten a weak or forbidden transition, though not one that parity forbids, and can shrink the spread between polarisations.", "The onsets share the error of HSE06's gap. We have no test on such crystals, and in our tests on other compounds of early transition metals HSE06 was usually wider than the measured gap, mostly an edge of absorption, by 0.4 to 1.0 eV.", "In our tests on five halides of Tl or Pb, HSE06's gap with the coupling was 0.4 to 1.0 eV narrower than the measured one.", "The remaining notes are on the crystal's structure and ground state.", "The gap of a halide in r²SCAN+rVV10 is typically 25 to 35% too narrow, by our tests."], "caution": "Some of these results are doubtful; see the notes after them.", "structure": {"cell": {"a": 7.256, "c": 9.91}, "sites": [["Tl", "4b", 0, 0.5, 0], ["Ti", "2a", 0, 0, 0.2539], ["Br", "2a", 0, 0, 1.0021], ["Br", "8c", 0.2446, 0.2446, 0.2496], ["Cl", "2a", 0, 0, 0.4872]], "relaxed_in": "r²SCAN+rVV10", "starting_structure": "a calculated one from the Alexandria database"}, "values": {"refractive_index_at_long_wavelengths": 2.28, "electronic_permittivity": 5.19, "refractive_index_at_589_nm": 2.48, "refractive_index_at_589_nm_by_polarisation": {"across c": 2.48, "along c": 2.49}, "birefringence_at_long_wavelengths": 0.004, "birefringence_at_589_nm": 0.008, "abbe_number": null, "onset_of_direct_absorption_at_1_per_μm_eV": 2.59, "onset_above_band_gap_eV": 0.14, "onset_of_direct_absorption_at_10_per_μm_eV": 3.02, "direct_absorption_at_589_nm_per_μm": 0, "efficiency_of_an_ideal_solar_cell_0.5_μm_thick_by_direct_absorption_percent": 10.3}, "ground_state": {"method": "r²SCAN+rVV10", "program": "dft", "energy_above_hull_meV_per_atom": 5, "magnetic_order": "none"}, "notes_on_the_results": {"notes": ["Every transition is moved up by 0.86 eV, which makes the least direct gap 2.49 eV, as in HSE06. The band gap in HSE06 is 2.45 eV, and without phonons nothing is absorbed between the two.", "The transition across r²SCAN+rVV10's least direct gap, at Γ, is forbidden or nearly so: its Kane energy 2|p|²/m is under 0.01 eV. The first transition at that point whose mean Kane energy is 1 eV or more lies 1.26 eV higher.", "Some polarisation reaches 1 per μm at 2.56 eV, and at 2.68 eV all of them do, a spread of 0.12 eV. By axis, it is first reached at 2.68 eV across c and 2.56 eV along c.", "Up to 9 eV, the mean ε₂, smoothed by 0.1 eV, has peaks of 7.1 at 3.3 eV, 7.1 at 6.0 eV and 7.1 at 7.0 eV.", "The mean index rises by 0.2915 from 656 to 486 nm, for an Abbe number of 5.1, which doesn't count, since the crystal absorbs at or near those wavelengths.", "Sunlight (AM1.5G) offers 6.9 mA/cm² above the band gap of 2.45 eV, of which a film 500 nm thick on a mirror, with no reflection at its front, absorbs 5.2. With only the radiative loss of a perfect absorber with that gap, a film's efficiency would be 10.3%.", "Spin–orbit coupling, which is left out, narrows the least direct gap by 0.12 eV, and may move the onsets by as much."]}, "run_times": {"this_property": ["HSE06 single point with band energies (9 atoms, 75 k-points, bands at 6 k-points): 34 s on 16 vCPUs (Intel Xeon).", "r²SCAN+rVV10 single point with independent-particle optics (9 atoms, 75 k-points, 92 bands, k·p interpolation between the k-points): 52 s on 4 vCPUs (Intel Xeon).", "r²SCAN+rVV10 single point with independent-particle optics (9 atoms, 75 k-points, 1 k-point for the optics, 23 empty bands): 34 s on 4 vCPUs (Intel Xeon).", "Together these used 15 vCPU-minutes."]}}